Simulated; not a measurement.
{"formula": "Ca2Co2Ge2N", "space_group": "C2/m", "property": "magnetic moments under pressure", "method": {"name": "r²SCAN, from cells of slightly less and more volume with the shape and atoms relaxed, at 0 K", "program": "dft", "known_error": "In our tests of r²SCAN on three strongly magnetic metals, the net moment's fall with pressure was within 12% of the measured one in two of them, but three times too small in YFe₂, and in 29 crystals whose d ln m/d ln V was 1 or more, another meta-GGA found no magnetic order in half, and typically differed by a factor of two in the rest."}, "notes": ["The remaining notes are on the crystal's structure and ground state.", "r²SCAN can give a metal moments that are too large, or that the real one lacks, and can choose the wrong order.", "r²SCAN puts the magnetic metals Cr, Fe and Co too low in energy beside many of their compounds, so this crystal's energy above the hull may be too high."], "caution": "The crystal's structure or ground state is in some doubt; see the notes after the results.", "values": {"log_moment_slope_with_log_volume": 2.24, "hydrostatic_bulk_modulus_GPa": 82.0}, "structure": {"cell": {"a": 10.87, "b": 3.901, "c": 6.962, "beta": 129.24}, "sites": [["Ca", "4i", 0.4404, 0, 0.7139], ["Co", "4i", 0.19, 0, 0.0795], ["Ge", "4i", 0.1589, 0, 0.7084], ["N", "2a", 0, 0, 0]], "relaxed_in": "r²SCAN", "starting_structure": "a calculated one from the Alexandria database"}, "ground_state": {"method": "r²SCAN", "program": "dft", "energy_above_hull_meV_per_atom": 18, "magnetic_order": "antiferromagnetic"}, "notes_on_the_results": {"notes": ["With 2% less and more volume (steps of 0.02 in ln V), and the shape and atoms relaxed, in the same magnetic order, the pressure changes by +1.73 and −1.55 GPa, which is a bulk modulus of 82.0 GPa. Each 1% of volume changes a by 0.32%, b by 0.31% and c by 0.31%, and the angles too.", "The integral of the spin density's size, which is 0.41 μB per atom, changes by −4.67% when squeezed and by +4.29% when stretched, so d ln m/d ln V is 2.24.", "The remaining notes are on the crystal's structure and ground state.", "In its magnetic order, a distortion shifts atoms by up to 0.02 Å, which is averaged out in the structure that is given."]}, "run_times": {"this_property": ["r²SCAN relaxation in a fixed cell, 11 runs (14 atoms, 420 k-points, spin-polarised): from 51 s (2 steps) to 2.1 min (4 steps) on 16 vCPUs (AMD EPYC), summing to 15 min."]}}